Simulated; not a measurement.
{"formula": "ZnIn7", "space_group": "Fm-3m", "property": "relaxed structure and formation energy", "method": {"name": "r²SCAN", "program": "dft", "known_error": "On alloys and other crystals with few anions or none in our tests, it missed measured formation enthalpies by 0.05 eV per atom and volumes by 1.5% on average. Its competing phases and elements may have used any of our builds. Put on one zero, their energies agreed within 0.13 meV per atom in nine of ten, but about one magnetic run in fifty ended in another state."}, "notes": ["A learned potential took the relaxation's first steps, and DFT finished it. No distortion of lower symmetry was looked for, except any that an order of spins or orbitals brings, so the crystal may be unstable against one.", "The hull is built from a list of measured and predicted phases of these elements, in the same method. Most of those were relaxed by a learned potential and then loosely by DFT, which in a few left the potential's cell as it was.", "The states at the Fermi level are averaged over about 0.1 eV.", "A label such as In1 counts that element's sites, in the structure's order.", "The formation energy is relative to hcp Zn and tetragonal In.", "Our list of phases has no other structure of this formula, so none was compared."], "values": {"formation_energy_eV_per_atom": 0.059, "energy_above_hull_meV_per_atom": 76, "cohesive_energy_eV_per_atom": 2.22, "band_gap_eV": 0.0, "states_at_fermi_level_per_eV_per_atom": 0.39, "unenhanced_sommerfeld_coefficient_mJ_per_K2_per_mol_of_atoms": 0.92, "density_g_per_cm3": 7.22, "volume_Å3_per_atom": 25.0, "magnetic_order": "none", "dimensions_of_bonding": 3, "is_polar": false, "nearest_neighbours_Å": {"In–In": 3.28, "Zn–In": 3.28}, "neighbours": {"Zn": "12 In at 3.28 Å [cuboctahedron]", "In1": "12 In at 3.28 Å [cuboctahedron]", "In2": "2 Zn at 3.28 Å and 10 In at 3.28 Å [cuboctahedron]"}, "lowest_mixture_of_other_formulas": [{"formula": "In", "space_group": "Cmce", "share_of_atoms": 0.875, "formation_energy_eV_per_atom": -0.019, "lies_below_the_elements_reference": true, "structure_is_by_analogy": true}, {"formula": "Zn", "share_of_atoms": 0.125}], "energy_above_that_mixture_meV_per_atom": 76}, "structure": {"cell": {"a": 9.283}, "sites": [["Zn", "4a", 0, 0, 0], ["In", "4b", 0.5, 0.5, 0.5], ["In", "24d", 0, 0.25, 0.25]], "relaxed_in": "r²SCAN", "before_relaxation": {"source": "a calculated one from the Alexandria database", "space_group": "Fm-3m", "cell": {"a": 9.381}, "sites": [["Zn", "4a", 0, 0, 0], ["In", "4b", 0.5, 0.5, 0.5], ["In", "24d", 0, 0.25, 0.25]]}}, "notes_on_the_results": {"notes": ["The relaxed crystal is itself among the listed phases, one from Alexandria.", "No moments survive from a start with parallel spins."]}, "run_times": {"relaxation_and_ground_state": ["The learned potential PET-MAD, first guess at the structure, which DFT may not use (8 atoms): 11 s on 4 vCPUs (Intel Xeon).", "r²SCAN single point, 3 runs (8 atoms): from 2 s (6×6×6 k-mesh, light settings) to 19 s (6×6×6 k-mesh, spin-polarised, light settings) on 4 vCPUs (AMD EPYC), summing to 25 s.", "r²SCAN relaxation, 2 runs (8 atoms): 21 s (432 k-points, 4 steps) and 29 s (6×6×6 k-mesh, 5 steps) on 4 vCPUs (AMD EPYC).", "r²SCAN single point with band energies (8 atoms, 6×6×6 k-mesh, bands at 45 k-points): 19 s on 4 vCPUs (AMD EPYC).", "Together these used 7.0 vCPU-minutes."]}}